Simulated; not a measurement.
{"formula": "C4H8Cl4O2Te", "space_group": "Cmcm", "property": "refractive index and optical absorption", "method": {"name": "r²SCAN+rVV10 by independent particles, moved to HSE06's gap, without excitons, local fields, phonons or spin–orbit coupling", "program": "dft", "known_error": "In our tests on three crystals of molecules or rare-gas atoms the refractive index was 6 to 9% too high, partly because their relaxed cells are denser than the measured ones."}, "notes": ["Local fields, which are strong in a molecule or a molecular ion, would lower the index most along its bonds, and can halve the birefringence, though they hardly changed a carbonate's. If p, d or f levels of Te form a band edge, spin–orbit coupling mixes them, which can brighten a weak or forbidden transition, though not one that parity forbids.", "The onsets rest on HSE06's gap, which is too narrow in such crystals, and leave out excitons, which lower a real edge and so take back much of that error, or reverse it. In our two tests, that gap lay 0.3 and 0.4 eV above the measured edge of absorption.", "Coordinates of k are in the reciprocal axes of the conventional cell.", "The remaining notes are on the crystal's structure and ground state.", "In a crystal of molecules, the gap in r²SCAN+rVV10 was typically 35 to 45% narrower than by G₀W₀ in our tests.", "With spin–orbit coupling a gap in r²SCAN+rVV10 is usually too narrow, so it needn't be nearer the real one than the gap without."], "caution": "Some of these results are doubtful; see the notes after them.", "values": {"refractive_index_at_long_wavelengths": 1.88, "electronic_permittivity": 3.53, "refractive_index_at_589_nm": 1.94, "refractive_index_at_589_nm_by_polarisation": {"along a": 2.05, "along b": 1.83, "along c": 1.94}, "birefringence_at_long_wavelengths": 0.192, "birefringence_at_589_nm": 0.216, "abbe_number": 18, "onset_of_direct_absorption_at_1_per_μm_eV": 3.77, "onset_above_band_gap_eV": 0.11, "onset_of_direct_absorption_at_10_per_μm_eV": 4.13, "direct_absorption_at_589_nm_per_μm": 0, "efficiency_of_an_ideal_solar_cell_0.5_μm_thick_by_direct_absorption_percent": 0.3}, "structure": {"cell": {"a": 9.54, "b": 7.779, "c": 13.347}, "sites": [["C", "16h", 0.1234, 0.0791, 0.0326], ["H", "16h", 0.1245, 0.1954, 0.5138], ["H", "16h", 0.2132, 0.078, 0.0831], ["O", "8f", 0, 0.0803, 0.0945], ["Te", "4c", 0, 0.2866, 0.25], ["Cl", "8f", 0, 0.4944, 0.1209], ["Cl", "8g", 0.2379, 0.8004, 0.25]], "relaxed_in": "r²SCAN+rVV10", "starting_structure": "a measured one from the Crystallography Open Database"}, "ground_state": {"method": "r²SCAN+rVV10", "program": "dft", "energy_above_hull_meV_per_atom": 178, "magnetic_order": "none"}, "notes_on_the_results": {"notes": ["Every transition is moved up by 0.81 eV, which makes the least direct gap 3.77 eV, as in HSE06. The band gap in HSE06 is 3.65 eV, and without phonons nothing is absorbed between the two.", "The transition across r²SCAN+rVV10's least direct gap, at a point near k = (0.11, 0.75, 0), is weak: its Kane energy 2|p|²/m is 0.29 eV, as a mean over polarisations (0.00 along a, 0.88 along b and 0.00 along c). The first transition at that point whose mean Kane energy is 1 eV or more lies 1.54 eV higher.", "The polarisations' onsets lie close together: their spread, from where one reaches 1 per μm to where all do, is 0.05 eV.", "Up to 11 eV, the mean ε₂, smoothed by 0.1 eV, has peaks of 4.1 at 5.3 eV, 2.2 at 6.8 eV, 2.5 at 7.5 eV and 2.0 at 9.0 eV.", "Spin–orbit coupling, which is left out, narrows the least direct gap by 0.21 eV, and may move the onsets by as much.", "The remaining notes are on the crystal's structure and ground state.", "Its volume ends 7% smaller than in the measured structure from which it began. The calculation leaves out thermal and zero-point expansion.", "The crystal's relaxation began in space group P2_1/m with 38 atoms in the primitive cell, and ended within 0.03 Å of the higher symmetry of space group Cmcm."]}, "run_times": {"this_property": ["HSE06 single point with band energies (38 atoms, 18 k-points, bands at 10 k-points): 58 s on 16 vCPUs (Intel Xeon).", "r²SCAN+rVV10 single point with independent-particle optics, 2 runs (38 atoms, 48 k-points): 18 s (1 k-point for the optics, 58 empty bands) and 6.4 min (109 empty bands, k·p interpolation between the k-points) on 16 vCPUs.", "Together these used 2.0 vCPU-hours."]}}